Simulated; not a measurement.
{"subject": "Diffusion of one Mn adatom on bare InP(110)", "series": ["Adatoms on bare InP(110), in which the adatom changes", "Mn adatoms on bare faces of compounds and semiconductors, in which the substrate changes"], "substrate": "The cell has In₃₀P₃₀ and one adatom, in 12.49 × 11.77 Å at 90°, and is 24.3 Å high. The slab was cut from the bulk crystal, with 5 atomic layers and a bare, relaxed back. The lowest 2 are held. Its lattice constants are r²SCAN+rVV10's. The clean slab was relaxed in each semilocal method, also from one random shake, which found nothing lower by over 0.02 eV.", "method": {"r²SCAN+rVV10": "Plane-wave PAW in the DFT code, with a cutoff of 510 eV (the middle of a smooth one), 2 × 2 k-points shifted off Γ, Gaussian smearing of 0.01 eV extrapolated to zero, and a dipole correction. Spin is collinear, with a free moment. Each site and saddle is converged to 0.03 eV/Å on DFT's own forces, and each saddle's DFT curvature along its path is negative or nearly zero, unless a doubt says otherwise. Forces had an SCF tolerance of 1e-6 eV an atom, which is looser than the default. Each energy had the default, and the program's search for lower electronic states.", "rev-vdW-DF2": "Converged in the same way in the same cell, with a cutoff of 420 eV. Its points began at r²SCAN+rVV10's, and it had no search of its own for other sites or paths.", "PBEsol": "Converged in the same way in the same cell, with a cutoff of 420 eV. Its points began at r²SCAN+rVV10's, and it had no search of its own for other sites or paths.", "HSE06+D3(BJ)": "Single points on r²SCAN+rVV10's structures, at 420 eV, with the search for lower electronic states. D3 has its published weights, under which its coefficients can jump along a path, so the barriers are HSE06's without it. Only each route's highest saddle was repeated.", "search": "The learned potential PET-OMat-S v1.0.0, corrected to this case's 133 r²SCAN+rVV10 points, proposed the structures. From 17 unlike places it found 3 sites and traced 3 paths between sites. Exchange with the surface's atoms isn't covered. Every energy here is DFT's, but which sites a saddle joins, and the stability of each point in other directions, rest on that corrected potential. Routes that stop at a minimum beneath the surface weren't sought.", "left_out": "The energies have no zero-point or thermal part, and no spin–orbit coupling. The cell is neutral, and the surface has no defects but those named."}, "known_errors": ["Against 87 measured barriers on flat faces, mostly of metals, r²SCAN+rVV10's median error is 26% (0.08 eV), more often too high than too low, which misses our mark of 20%. Between cases that share an adatom or a substrate and differ by over 0.1 eV, it has the right order in 169 of 186 pairs, with a mean error of 47% of the mean difference. The measurements have errors too, and those of different laboratories sometimes differ severalfold. Only 9 of them aren't on metals (Ge(001), Si(001), TiO2(110), graphene), and there the median error is 31% (0.09 eV), or 26% in PBEsol.", "Against 26 measured adsorption energies of metal atoms, nearly all on metals, r²SCAN+rVV10's median error is 26% (0.53 eV; always guessing the measured median gives 15%), and it binds too strongly in 21. That misses our mark of 10%.", "A harder search from other starts, begun on another potential, was made for 19 random cases of this sort (4 slower ones, on the less symmetric faces above all, had not ended, and may do worse). It changed 1 of 18 barriers by over 0.03 eV (+0.12 eV), and 3 more had a value in only one of the searches. Rearranged structures are only met by chance, and it met one over 0.1 eV below the usual search's lowest in 4 of those cases. In one its lowest site was 0.1 eV (3%) lower.", "Thicker or wider slabs of this sort weren't tried with an adatom."], "meanings": "An adsorption energy is from the clean slab and the free atom, and is negative where the atom binds. A barrier for hopping is the highest saddle on the lowest route that was found from the adatom's lowest site to a copy of it, less that site's energy. A structure counts as rearranged, and not as a site, if an atom of the slab has left its place, or if the adatom lies over 2 Å below where it would touch the slab from above (by covalent radii).", "doubts": ["Some of these results are doubtful; see the notes after them."], "energies_eV": {"barrier for hopping, in any other direction": {"r²SCAN+rVV10": 1.123, "rev-vdW-DF2": 1.138, "PBEsol": 1.27, "HSE06": 1.033}, "adsorption energy": {"r²SCAN+rVV10": -2.5, "rev-vdW-DF2": -2.366, "PBEsol": -2.792, "HSE06+D3(BJ)": -2.215}, "adsorption energy in the rearranged structure": {"r²SCAN+rVV10": -3.032}}, "not_found": ["r²SCAN+rVV10 has no barrier for hopping in the easiest direction, as it didn't converge on a saddle at the top of the path."], "agreement_between_methods": ["The adsorption energy spans 0.577 eV among these 4 methods, or 23% of their mean size.", "They agree on the sign of each energy that more than one of them gives."], "routes_in_r²SCAN+rVV10": {"barrier for hopping, in any other direction": "The route runs across the [1-10] chains. On the corrected potential the route has 3 moves, of 4.0, 2.3 and 2.6 Å, and advances by (0.0, -5.9) Å."}, "sites_and_saddles_in_r²SCAN+rVV10": {"lowest site": {"nearest_neighbours_A": "2 P at 2.59, 1 In at 2.69, 1 P at 2.81, 1 In at 3.22", "height_over_the_clean_slab's_outermost_atom_A": 0.27, "most_displaced_atom_of_the_slab": "In, by 0.82 Å", "adatom's_Bader_charge_e": 0.82, "adatom's_Hirshfeld_moment_muB": 4.59, "cell's_moment_muB": 5.0, "highest_filled_and_lowest_empty_level_at_the_sampled_k_points_from_the_vacuum_eV": {"r²SCAN+rVV10": [-4.77, -3.73], "HSE06+D3(BJ)": [-4.87, -3.54]}, "atoms_around_the_adatom_A": "Mn 0.00 0.00 0.00; P 1.97 -1.63 -0.38; P -1.97 -1.63 -0.38; In 0.00 2.69 -0.17; P 0.00 1.22 -2.53; In 0.00 -3.05 -1.05; In 2.04 -0.29 -2.64; In -2.04 -0.29 -2.64"}, "saddle of the hop in another direction": {"energy_over_the_lowest_site_eV": 1.123, "nearest_neighbours_A": "1 P at 2.44, 1 In at 2.67", "height_over_the_clean_slab's_outermost_atom_A": 1.89, "most_displaced_atom_of_the_slab": "In, by 0.57 Å", "adatom's_Bader_charge_e": 0.51, "adatom's_Hirshfeld_moment_muB": 5.14, "cell's_moment_muB": 5.0, "highest_filled_and_lowest_empty_level_at_the_sampled_k_points_from_the_vacuum_eV": {"r²SCAN+rVV10": [-4.73, -3.51], "HSE06+D3(BJ)": [-4.77, -3.28]}, "adatom's_rough_share_of_the_motion_along_the_path": 0.84, "atoms_around_the_adatom_A": "Mn 0.00 0.00 0.00; P -1.29 0.49 -2.02; In 0.87 -1.14 -2.25; P 2.79 0.54 -1.89; In -3.46 -0.67 -2.53; In -1.29 1.89 -4.16"}, "other site 1": {"energy_over_the_lowest_site_eV": 1.064, "nearest_neighbours_A": "1 P at 2.40, 1 In at 2.68", "height_over_the_clean_slab's_outermost_atom_A": 1.64, "most_displaced_atom_of_the_slab": "In, by 0.54 Å", "adatom's_Bader_charge_e": 0.47, "adatom's_Hirshfeld_moment_muB": 5.03, "cell's_moment_muB": 5.0, "highest_filled_and_lowest_empty_level_at_the_sampled_k_points_from_the_vacuum_eV": {"r²SCAN+rVV10": [-4.87, -3.72]}, "atoms_around_the_adatom_A": "Mn 0.00 0.00 0.00; P -0.44 1.63 -1.71; In 1.84 0.09 -1.94; In -2.57 0.44 -2.34; P 3.76 1.70 -1.62; P -0.41 -4.16 -1.63"}, "rearranged structure": {"energy_over_the_lowest_site_eV": -0.532, "nearest_neighbours_A": "2 P at 2.41, 1 P at 2.45, 1 In at 3.01", "height_over_the_clean_slab's_outermost_atom_A": -0.58, "most_displaced_atom_of_the_slab": "In, by 3.04 Å, with its neighbours 1 P at 2.94, 1 P at 2.95, 1 Mn at 3.01, 1 P at 3.13 Å", "adatom's_Bader_charge_e": 0.93, "adatom's_Hirshfeld_moment_muB": 4.38, "cell's_moment_muB": 5.0, "highest_filled_and_lowest_empty_level_at_the_sampled_k_points_from_the_vacuum_eV": {"r²SCAN+rVV10": [-4.9, -3.67]}, "atoms_around_the_adatom_A": "Mn 0.00 0.00 0.00; P 2.01 1.18 0.59; P -2.01 1.18 0.59; P 0.00 -1.81 -1.65; In 0.01 -2.68 1.36; In 2.08 2.44 -1.59; In -2.08 2.44 -1.59; In 0.00 -0.38 -3.79; In -4.13 0.05 -0.03; In 4.13 0.05 -0.03"}}, "clean_surface": {"band_edges_on_a_Γ_centred_2x2_mesh_from_the_vacuum_eV": {"r²SCAN+rVV10": [-5.41, -4.07], "HSE06+D3(BJ)": [-5.6, -3.91]}, "the_same_at_the_k_points_of_the_adatom's_runs,_which_can_miss_the_edges": {"r²SCAN+rVV10": [-5.66, -3.79], "HSE06+D3(BJ)": [-5.86, -3.61]}}, "free_atom": {"moment_muB": {"r²SCAN+rVV10": 5.0, "rev-vdW-DF2": 5.0, "PBEsol": 5.0, "HSE06+D3(BJ)": 5.0}}, "notes_on_the_results": {"doubts": ["The search met a structure in which the atom has gone beneath the surface, or displaced or reacted with its atoms, and which is 0.53 eV lower in r²SCAN+rVV10. So any barriers are those of a metastable adatom, and the barrier to that structure, which wasn't calculated, may be lower.", "In r²SCAN+rVV10 a path between sites that is lower than the hop leads down into a rearranged structure, on the corrected potential. It wasn't counted as a hop, so the atom may well sink or react before it hops, and no rates are given."]}, "run_times": ["r²SCAN+rVV10 relaxation of a clean slab (60 atoms): 77 s on 16 vCPUs (AMD EPYC).", "search for sites and paths on the learned potential PET-OMat-S v1.0.0 (61 atoms): 131 s on 8 vCPUs (AMD EPYC).", "r²SCAN+rVV10 single points that steer the search in the DFT code, 20 runs (61 atoms): 82 to 589 s each on 16 vCPUs (AMD EPYC, AMD EPYC 9755, Intel Xeon).", "search for sites and paths on the learned potential PET-OMat-S v1.0.0, corrected to the DFT points so far, 12 runs (61 atoms): 133 to 816 s each on 8 vCPUs (AMD EPYC, Intel Xeon).", "r²SCAN+rVV10 points that settle a minimum, and its search for lower states, in the DFT code, 5 runs (61 atoms): 271 to 580 s each on 16 vCPUs (AMD EPYC, Intel Xeon).", "r²SCAN+rVV10 points that settle a saddle, and its search for lower states, in the DFT code, 12 runs (61 atoms): 229 to 3,151 s each on 16 vCPUs (AMD EPYC, Intel Xeon).", "r²SCAN+rVV10 single point of a clean slab, with the search for lower states, in the DFT code (60 atoms): 174 s on 16 vCPUs (Intel Xeon).", "r²SCAN+rVV10 states of a free atom in the DFT code (1 atoms): 39 s on 8 vCPUs (AMD EPYC).", "r²SCAN+rVV10 single point of a clean slab, for its band edges, in the DFT code (60 atoms): 9 s on one H200.", "r²SCAN+rVV10 single points for the adatom's vibrations in the DFT code, 2 runs (61 atoms): 256 to 562 s each on 16 vCPUs (AMD EPYC, AMD EPYC 9755).", "rev-vdW-DF2 relaxation of a clean slab, 2 runs (60 atoms): 17 to 62 s each on 16 vCPUs (AMD EPYC).", "rev-vdW-DF2 single point of a clean slab, with the search for lower states, in the DFT code (60 atoms): 73 s on 16 vCPUs (AMD EPYC).", "rev-vdW-DF2 states of a free atom in the DFT code (1 atoms): 22 s on 8 vCPUs (AMD EPYC).", "rev-vdW-DF2 points that settle a minimum, and its search for lower states, in the DFT code (61 atoms): 378 s on 16 vCPUs (Intel Xeon).", "rev-vdW-DF2 points that settle a saddle, and its search for lower states, in the DFT code, 2 runs (61 atoms): 105 to 328 s each on 16 vCPUs (AMD EPYC, Intel Xeon).", "PBEsol relaxation of a clean slab, 2 runs (60 atoms): 11 to 44 s each on 16 vCPUs (AMD EPYC).", "PBEsol single point of a clean slab, with the search for lower states, in the DFT code (60 atoms): 38 s on 16 vCPUs (AMD EPYC).", "PBEsol states of a free atom in the DFT code (1 atoms): 10 s on 8 vCPUs (AMD EPYC).", "PBEsol points that settle a minimum, and its search for lower states, in the DFT code (61 atoms): 179 s on 16 vCPUs (AMD EPYC).", "PBEsol points that settle a saddle, and its search for lower states, in the DFT code, 2 runs (61 atoms): 191 to 297 s each on 16 vCPUs (AMD EPYC, Intel Xeon).", "HSE06+D3(BJ) single point of a clean slab, with the search for lower states, in the DFT code (60 atoms): 29 s on one H200.", "HSE06+D3(BJ) states of a free atom in the DFT code (1 atoms): 39 s on 8 vCPUs (Intel Xeon).", "HSE06+D3(BJ) single point of a clean slab, for its band edges, in the DFT code (60 atoms): 9 s on one H200.", "HSE06+D3(BJ) single points, with the search for lower states, in the DFT code (61 atoms): 73 s on one H100."]}